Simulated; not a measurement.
{"material": "Cu(001) on HfC(001) (rock salt structure)", "family": "metal films on conducting carbides and nitrides", "design": {"metal": "Cu(001)", "substrate": "HfC(001)"}, "interface": "Cu(001) on HfC(001) (rock salt structure)", "metal_structure": "fcc", "model": "A clean film on a clean face, at 0 K. It is strained to a common cell with at least six of its atoms to a layer, and never to a smaller one or a multiple of that, even where the two lattices match, so it usually meets the face at many different sites. The work of adhesion is the work to part them, or twice the metal's surface energy if that is less. The contact angle follows from it by the Young–Dupré equation.", "method": "r²SCAN+rVV10 with PAW at 450 eV, in the DFT code. The learned potential PET-MAD searched for the face's reconstruction and the film's placing, and DFT relaxed the lowest that it found, with the ceramic's lower half held and the film's outer layers rigid. There is no dipole correction. Each material's crystal and surface energy, and an insulator's band edges, were calculated once beforehand, and aren't among this design's timed runs.", "check_against_measurements": {"summary": "The work of adhesion was compared with published wetting, mostly read at second hand (Samsonov 1980, Xiao 1996, Nicholas 1998, Frage 2002, and others). Nearly all is of liquid drops, whose works were divided by 0.78, the median ratio of the liquids' measured tensions to the calculated surface energies. Only six pairs on these crystals were scored, too few for a verdict. Changes between Ag, Cu, Co and Ni on TiN were 0.89 J/m² off, against 1.68 for predicting none. The one change of substrate was 2.7 J/m² off, against a single doubtful angle for Co on ZrN, so the least change is supported only for a change of metal. On TiN and TiC, Ag, Cu, Co and Sn came out 0.5 to 1.2 J/m² too high. Pairs that reacted in the laboratory or were disputed were left out, though some are allowed here, such as Co on TiC. The angle was not scored, and the height is unchecked. Those six are all on the rock salt structure. Two that were found later, Cu on Mo₂C and Ag on Ti₂SnC, were missed by 0.1 and 0.2 J/m². The second was calculated to wet fully, so its value is just twice silver's surface energy. The other structures are unchecked, as are films of Sb, Bi and compounds.", "properties": {"work of adhesion": {"bar": "missed, with an error in a change of 1.30 J/m² where at most 0.45 was allowed, on 4 independent changes where 8 were needed", "least_change_taken_as_resolved": "1.5 J/m²"}}}, "work_of_adhesion_J_per_m2": 2.53, "work_to_part_J_per_m2": 2.53, "work_to_part_before_sides_relax_J_per_m2": 2.94, "work_to_part_by_PET_MAD_J_per_m2": 1.93, "given_back_as_sides_relax_J_per_m2": {"film": 0.36, "ceramic": 0.05}, "contact_angle_degrees": 75, "metal_surface_energy_J_per_m2": 2.02, "ceramic_surface_energy_mean_of_both_faces_J_per_m2": 2.18, "first_layer_above_highest_ceramic_atom_angstrom": 2.1, "first_layer_to_nearest_ceramic_atom": {"Cu–C": {"least_angstrom": 1.99, "mean_angstrom": 2.42, "film_atoms": 13, "film_atoms_near_the_least": 8, "near_means_within_angstrom": 0.35}, "Cu–Hf": {"least_angstrom": 2.61, "mean_angstrom": 2.72, "film_atoms": 13, "film_atoms_near_the_least": 13, "near_means_within_angstrom": 0.35}}, "in_the_top_angstrom_of_a_cell_of_the_bare_face": "1 C and 1 Hf", "area_angstrom2": 85.8, "film_principal_strains": [0.02, 0.02], "angle_as_laid_between_film_shortest_in_plane_bond_and_face_shortest_repeat_degrees": 11.3, "k_mesh": [3, 3, 1], "structure_relaxed_by_PET_MAD": {"cell_angstrom": [[6.548, 6.548, 0.0], [-6.548, 6.548, 0.0], [0.0, 0.0, 25.468]], "elements": ["C", "C", "C", "C", "C", "C", "C", "C", "Hf", "Hf", "Hf", "Hf", "Hf", "Hf", "Hf", "Hf", "C", "C", "C", "C", "C", "C", "C", "C", "Hf", "Hf", "Hf", "Hf", "Hf", "Hf", "Hf", "Hf", "C", "C", "C", "C", "C", "C", "C", "C", "Hf", "Hf", "Hf", "Hf", "Hf", "Hf", "Hf", "Hf", "C", "C", "C", "C", "C", "C", "C", "C", "Hf", "Hf", "Hf", "Hf", "Hf", "Hf", "Hf", "Hf", "Cu", "Cu", "Cu", "Cu", "Cu", "Cu", "Cu", "Cu", "Cu", "Cu", "Cu", "Cu", "Cu", "Cu", "Cu", "Cu", "Cu", "Cu", "Cu", "Cu", "Cu", "Cu", "Cu", "Cu", "Cu", "Cu", "Cu", "Cu", "Cu", "Cu", "Cu", "Cu", "Cu", "Cu", "Cu", "Cu", "Cu", "Cu", "Cu", "Cu", "Cu", "Cu", "Cu", "Cu", "Cu", "Cu", "Cu", "Cu", "Cu", "Cu", "Cu", "Cu"], "positions_angstrom": [[-1.637, 4.911, 5.5], [-1.637, 8.185, 5.5], [-4.911, 8.185, 5.5], [1.637, 4.911, 5.5], [1.637, 8.185, 5.5], [1.637, 11.459, 5.5], [-1.637, 11.459, 5.5], [4.911, 8.185, 5.5], [-3.274, 3.274, 5.581], [-3.274, 6.548, 5.581], [0.0, 0.0, 5.581], [0.0, 3.274, 5.581], [0.0, 6.548, 5.581], [0.0, 9.822, 5.581], [3.274, 3.274, 5.581], [3.274, 6.548, 5.581], [-3.274, 3.274, 7.819], [-3.274, 6.548, 7.819], [0.0, 0.0, 7.819], [-0.0, 3.274, 7.819], [-0.0, 6.548, 7.819], [-0.0, 9.822, 7.819], [3.274, 3.274, 7.819], [3.274, 6.548, 7.819], [-1.637, 4.911, 7.819], [-1.637, 8.185, 7.819], [1.637, 1.637, 7.819], [1.637, 4.911, 7.819], [1.637, 8.185, 7.819], [-4.911, 4.911, 7.819], [4.911, 4.911, 7.819], [-1.637, 1.637, 7.819], [-1.63, 4.913, 10.146], [-1.636, 8.196, 10.134], [1.63, 1.643, 10.122], [1.63, 4.914, 10.187], [1.645, 8.178, 10.184], [-4.905, 4.901, 10.121], [4.91, 4.896, 10.133], [-1.644, 1.631, 10.146], [-3.269, 3.272, 10.122], [-3.272, 6.551, 10.102], [0.001, -0.0, 10.101], [-0.002, 3.279, 10.122], [0.006, 6.557, 10.126], [0.016, 9.817, 10.11], [3.26, 3.281, 10.111], [3.272, 6.541, 10.125], [3.295, 9.844, 12.501], [-3.288, 6.568, 12.386], [6.562, 6.525, 12.386], [-0.022, 3.251, 12.511], [-0.038, 6.584, 12.548], [0.019, 9.84, 12.508], [3.257, 3.254, 12.517], [3.312, 6.513, 12.552], [-1.643, 4.939, 12.355], [-1.668, 8.208, 12.326], [-4.93, 8.158, 12.328], [1.629, 4.902, 12.427], [1.653, 8.198, 12.421], [-4.887, 4.937, 12.327], [-1.596, 11.438, 12.325], [-1.627, 1.612, 12.354], [-3.239, 17.17, 14.471], [-3.461, 19.778, 14.381], [0.173, 12.94, 14.38], [-0.042, 15.533, 14.477], [-0.586, 17.821, 14.822], [-0.838, 20.198, 14.548], [-1.65, 22.914, 14.644], [2.534, 16.048, 14.501], [1.81, 18.404, 15.059], [1.435, 20.842, 15.042], [-5.83, 16.669, 14.493], [4.079, 19.047, 14.55], [-2.712, 14.874, 14.816], [-4.205, 15.971, 16.465], [-4.733, 18.392, 16.208], [-0.651, 11.398, 16.309], [-1.062, 13.874, 16.353], [-1.652, 16.348, 16.44], [-2.236, 18.829, 16.352], [-2.642, 21.311, 16.308], [1.44, 14.31, 16.215], [0.904, 16.728, 16.475], [0.273, 19.366, 16.582], [-0.216, 21.927, 16.444], [3.468, 17.328, 16.454], [2.972, 19.891, 16.582], [-3.161, 17.359, 18.188], [-3.665, 19.878, 18.188], [0.365, 12.826, 18.188], [-0.139, 15.345, 18.188], [-0.642, 17.863, 18.188], [-1.146, 20.382, 18.188], [-1.65, 22.9, 18.188], [2.38, 15.848, 18.188], [1.876, 18.367, 18.188], [1.372, 20.885, 18.188], [-5.68, 16.856, 18.188], [4.394, 18.871, 18.188], [-2.657, 14.841, 18.188], [-4.168, 15.848, 19.968], [-4.672, 18.367, 19.968], [-0.642, 11.315, 19.968], [-1.146, 13.834, 19.968], [-1.65, 16.352, 19.968], [-2.154, 18.87, 19.968], [-2.657, 21.389, 19.968], [1.372, 14.337, 19.968], [0.869, 16.856, 19.968], [0.365, 19.374, 19.968], [-0.139, 21.893, 19.968], [3.387, 17.359, 19.968], [2.883, 19.878, 19.968]]}, "structure_relaxed_by_DFT": {"cell_angstrom": [[6.548, 6.548, 0.0], [-6.548, 6.548, 0.0], [0.0, 0.0, 25.468]], "elements": ["C", "C", "C", "C", "C", "C", "C", "C", "Hf", "Hf", "Hf", "Hf", "Hf", "Hf", "Hf", "Hf", "C", "C", "C", "C", "C", "C", "C", "C", "Hf", "Hf", "Hf", "Hf", "Hf", "Hf", "Hf", "Hf", "C", "C", "C", "C", "C", "C", "C", "C", "Hf", "Hf", "Hf", "Hf", "Hf", "Hf", "Hf", "Hf", "C", "C", "C", "C", "C", "C", "C", "C", "Hf", "Hf", "Hf", "Hf", "Hf", "Hf", "Hf", "Hf", "Cu", "Cu", "Cu", "Cu", "Cu", "Cu", "Cu", "Cu", "Cu", "Cu", "Cu", "Cu", "Cu", "Cu", "Cu", "Cu", "Cu", "Cu", "Cu", "Cu", "Cu", "Cu", "Cu", "Cu", "Cu", "Cu", "Cu", "Cu", "Cu", "Cu", "Cu", "Cu", "Cu", "Cu", "Cu", "Cu", "Cu", "Cu", "Cu", "Cu", "Cu", "Cu", "Cu", "Cu", "Cu", "Cu", "Cu", "Cu", "Cu", "Cu", "Cu", "Cu"], "positions_angstrom": [[-1.637, 4.911, 5.5], [-1.637, 8.185, 5.5], [-4.911, 8.185, 5.5], [1.637, 4.911, 5.5], [1.637, 8.185, 5.5], [1.637, 11.459, 5.5], [-1.637, 11.459, 5.5], [4.911, 8.185, 5.5], [-3.274, 3.274, 5.581], [-3.274, 6.548, 5.581], [0.0, 0.0, 5.581], [0.0, 3.274, 5.581], [0.0, 6.548, 5.581], [0.0, 9.822, 5.581], [3.274, 3.274, 5.581], [3.274, 6.548, 5.581], [-3.274, 3.274, 7.819], [-3.274, 6.548, 7.819], [0.0, 0.0, 7.819], [0.0, 3.274, 7.819], [0.0, 6.548, 7.819], [0.0, 9.822, 7.819], [3.274, 3.274, 7.819], [3.274, 6.548, 7.819], [-1.637, 4.911, 7.819], [-1.637, 8.185, 7.819], [1.637, 1.637, 7.819], [1.637, 4.911, 7.819], [1.637, 8.185, 7.819], [-4.911, 4.911, 7.819], [4.911, 4.911, 7.819], [-1.637, 1.637, 7.819], [-1.632, 4.912, 10.132], [-1.636, 8.192, 10.123], [1.631, 1.643, 10.11], [1.632, 4.914, 10.166], [1.641, 8.18, 10.164], [-4.906, 4.904, 10.109], [4.909, 4.902, 10.122], [-1.643, 1.635, 10.132], [-3.272, 3.268, 10.113], [-3.271, 6.549, 10.09], [-0.005, -0.002, 10.09], [-0.003, 3.278, 10.113], [0.005, 6.552, 10.124], [0.009, 9.815, 10.104], [3.264, 3.28, 10.104], [3.267, 6.542, 10.124], [3.293, 9.844, 12.481], [-3.296, 6.569, 12.371], [6.566, 6.523, 12.371], [-0.023, 3.248, 12.487], [-0.04, 6.581, 12.504], [0.02, 9.838, 12.481], [3.253, 3.252, 12.489], [3.312, 6.512, 12.505], [-1.655, 4.936, 12.36], [-1.677, 8.205, 12.334], [-4.931, 8.155, 12.327], [1.621, 4.892, 12.431], [1.651, 8.201, 12.426], [-4.895, 4.937, 12.326], [-1.598, 11.436, 12.333], [-1.624, 1.609, 12.361], [-3.248, 17.187, 14.457], [-3.439, 19.786, 14.354], [0.151, 12.93, 14.355], [-0.041, 15.517, 14.464], [-0.575, 17.787, 14.797], [-0.779, 20.142, 14.491], [-1.655, 22.915, 14.616], [2.538, 16.058, 14.478], [1.801, 18.412, 15.033], [1.446, 20.844, 15.023], [-5.842, 16.66, 14.468], [4.03, 19.105, 14.498], [-2.722, 14.912, 14.796], [-4.217, 15.97, 16.431], [-4.737, 18.398, 16.148], [-0.66, 11.4, 16.256], [-1.076, 13.88, 16.299], [-1.651, 16.352, 16.409], [-2.221, 18.827, 16.298], [-2.635, 21.311, 16.255], [1.444, 14.311, 16.154], [0.916, 16.738, 16.437], [0.283, 19.362, 16.549], [-0.221, 21.912, 16.397], [3.468, 17.349, 16.406], [2.963, 19.897, 16.549], [-3.16, 17.362, 18.128], [-3.664, 19.88, 18.128], [0.366, 12.828, 18.128], [-0.138, 15.347, 18.128], [-0.642, 17.866, 18.128], [-1.146, 20.384, 18.128], [-1.649, 22.903, 18.128], [2.38, 15.851, 18.128], [1.877, 18.369, 18.128], [1.373, 20.888, 18.128], [-5.679, 16.858, 18.128], [4.395, 18.873, 18.128], [-2.657, 14.843, 18.128], [-4.168, 15.851, 19.908], [-4.672, 18.369, 19.908], [-0.642, 11.317, 19.908], [-1.146, 13.836, 19.908], [-1.649, 16.354, 19.908], [-2.153, 18.873, 19.908], [-2.657, 21.391, 19.908], [1.373, 14.34, 19.908], [0.869, 16.858, 19.908], [0.366, 19.377, 19.908], [-0.138, 21.895, 19.908], [3.388, 17.362, 19.908], [2.884, 19.88, 19.908]]}, "run_times": ["search of a film's placings with PET-MAD (116 atoms): 82 s on 16 vCPUs (AMD EPYC).", "r²SCAN+rVV10 relaxation of a slab, 5 runs (52 to 116 atoms): 59 to 871 s each on 16 vCPUs (AMD EPYC, Intel Xeon)."]}